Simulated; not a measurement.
{"formula": "Ni31Si12", "space_group": "P321", "property": "the elastic constants, and the bulk, shear and Young's moduli", "method": {"name": "small strains, starting from the crystal as relaxed in PBEsol", "program": "our DFT code", "run_in": "PBEsol", "as_run": ["Our DFT code strained the relaxed crystal, in PBEsol."], "in_general": "The cell is strained slightly along each independent direction, its atoms are relaxed, and the elastic constants are read from the stresses, in the ground state's own method and magnetic order. The moduli are Hill's means for a dense polycrystal at 0 K. They say how a perfect crystal gives at first, and nothing of when it yields or breaks. Our DFT code, VASP or ABINIT gives the forces and stresses, and our own scripts fit the constants to them. Outside our DFT code they also relax the atoms, and they correct VASP's stress for its cutoff."}, "notes": ["Our DFT code strained the relaxed crystal, in PBEsol."], "values": {"bulk_modulus_in_GPa": 226, "shear_modulus_in_GPa": 75, "Young's_modulus_in_GPa": 202}, "structure": {"cell": {"a": 6.591, "c": 12.123}, "sites": [["Ni", "1a", 0, 0, 0], ["Ni", "2c", 0, 0, 0.4026], ["Ni", "2d", "1/3", "2/3", 0.067], ["Ni", "2d", "1/3", "2/3", 0.5724], ["Ni", "6g", 0.0336, 0.3581, 0.1951], ["Ni", "6g", 0.0368, 0.7022, 0.6977], ["Ni", "6g", 0.0592, 0.6922, 0.9033], ["Ni", "6g", 0.0762, 0.4096, 0.4042], ["Si", "2c", 0, 0, 0.2065], ["Si", "2d", "1/3", "2/3", 0.2744], ["Si", "2d", "1/3", "2/3", 0.7759], ["Si", "3e", 0.351, 0, 0], ["Si", "3f", 0.6817, 0, 0.5]], "relaxed_in": "PBEsol", "starting_structure": "a measured one from the Crystallography Open Database"}, "notes_on_the_results": {"notes": ["Elastic constants in GPa (atoms relaxed under strains of about 2%, x along a and y in the plane of a and b): C₁₁ = 342, C₁₂ = 184, C₁₃ = 162, C₃₃ = 336, C₄₄ = 64.5, C₁₄ = −1.8.", "A polycrystal, by Hill's mean: bulk modulus 226 GPa, shear modulus 74.9 GPa, Young's modulus 202 GPa, Poisson's ratio 0.35."]}, "run_times": {"this_calculation": ["Our DFT code, PBEsol relaxation in a fixed cell for the elastic constants, 4 runs (43 atoms, 600 k-points): from 49 min (4 steps) to 57 min (5 steps) on 16 vCPUs, summing to 3.6 h."]}}